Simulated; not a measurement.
{"formula": "Fe5Co2", "space_group": "I4/mmm", "property": "relaxed structure and formation energy", "method": {"name": "r²SCAN", "program": "dft", "known_error": "On magnetic metals in our tests, it missed measured formation enthalpies by 0.08 eV per atom and volumes by 2% on average. Its competing phases and elements may have used any of our builds. Put on one zero, their energies agreed within 0.13 meV per atom in nine of ten, but about one magnetic run in fifty ended in another state."}, "notes": ["A learned potential took the relaxation's first steps, and DFT finished it. No distortion of lower symmetry was looked for, except any that an order of spins or orbitals brings, so the crystal may be unstable against one.", "The hull is built from a list of measured and predicted phases of these elements, in the same method. Most of those were relaxed by a learned potential and then loosely by DFT, which in a few left the potential's cell as it was.", "In our tests the cohesive energies of 22 transition metals missed by 0.4 eV per atom on average, and a compound carries its elements' errors in proportion.", "The states at the Fermi level are averaged over about 0.1 eV.", "A label such as Fe1 counts that element's sites, in the structure's order.", "The formation energy is relative to ferromagnetic bcc Fe and ferromagnetic fcc Co (lower in r²SCAN than its usual form).", "r²SCAN puts the magnetic metals Cr, Fe and Co too low in energy beside many of their compounds, so one that has been made can seem unstable, most of all where that element is among its competing phases. In our tests, the formation energies of CoSb, Co₂P, Zr₂Co, HfCo₂, FeGe, FeSi and Cr₃Si lay about 0.1 to 0.2 eV per atom above measured ones, but those of Pt's alloys with Cr or Fe (CrPt₃, FePt, FePt₃ and Fe₃Pt) lay about as far below.", "r²SCAN can give a metal moments that are too large, or that the real one lacks, and can choose the wrong order."], "values": {"formation_energy_eV_per_atom": -0.088, "energy_above_hull_meV_per_atom": 59, "cohesive_energy_eV_per_atom": 4.77, "band_gap_eV": 0.0, "states_at_fermi_level_per_eV_per_atom": 0.42, "unenhanced_sommerfeld_coefficient_mJ_per_K2_per_mol_of_atoms": 0.99, "density_g_per_cm3": 8.19, "volume_Å3_per_atom": 11.5, "magnetic_order": "ferromagnetic", "kind_of_order_is_decided_in_this_method": true, "net_moment_μB_per_formula_unit": 17.17, "dimensions_of_bonding": 3, "is_polar": false, "nearest_neighbours_Å": {"Co–Co": 2.44, "Fe–Co": 2.44, "Fe–Fe": 2.47}, "neighbours": {"Fe1": "14 Fe (8 at 2.47, 4 at 2.84 and 2 at 2.91 Å)", "Fe2": "5 Co (4 at 2.44 and 1 at 2.79 Å) and 9 Fe (4 at 2.49, 4 at 2.84 and 1 at 2.91 Å)", "Fe3": "13 Fe (8 at 2.47 to 2.49 and 5 at 2.84 to 2.87 Å) and 1 Co at 2.88 Å", "Co": "8 Co (4 at 2.44 and 4 at 2.84 Å) and 6 Fe (4 at 2.44, 1 at 2.79 and 1 at 2.88 Å)"}, "lowest_mixture_of_other_formulas": [{"formula": "Fe4Co", "space_group": "I4/mmm", "share_of_atoms": 0.51, "formation_energy_eV_per_atom": -0.109, "structure_is_from": "Alexandria"}, {"formula": "Fe5Co3", "space_group": "Im-3m", "share_of_atoms": 0.49, "formation_energy_eV_per_atom": -0.182, "structure_is_from": "the Materials Project"}], "energy_above_that_mixture_meV_per_atom": 57}, "structure": {"cell": {"a": 2.835, "c": 20.036}, "sites": [["Fe", "2a", 0, 0, 0], ["Fe", "4e", 0, 0, 0.1454], ["Fe", "4e", 0, 0, 0.4283], ["Co", "4e", 0, 0, 0.2848]], "relaxed_in": "r²SCAN", "before_relaxation": {"source": "a calculated one from the Alexandria database", "space_group": "I4/mmm", "cell": {"a": 2.837, "c": 20.038}, "sites": [["Fe", "2a", 0, 0, 0], ["Fe", "4e", 0, 0, 0.1444], ["Fe", "4e", 0, 0, 0.4286], ["Co", "4e", 0, 0, 0.2863]]}}, "notes_on_the_results": {"notes": ["The crystal lies 59 meV per atom above another structure of this formula, one from Alexandria in space group R-3m. That structure has a formation energy of −0.146 eV per atom and 11.5 Å³ per atom, and is listed with 7 atoms in its primitive cell. On its own mesh of k-points, that structure's gap is zero in r²SCAN."]}, "run_times": {"relaxation_and_ground_state": ["The learned potential PET-OMat, first guess at the structure, which DFT may not use (7 atoms): 13 s on 4 vCPUs (AMD EPYC).", "r²SCAN single point, 30 runs: from 7 s (7 atoms, 400 k-points, light settings) to 57 s (14 atoms, 200 k-points, spin-polarised, light settings) on 4 vCPUs (Intel Xeon), summing to 11 min.", "r²SCAN single point, 11 runs (spin-polarised): from 4 s to 24 s (both of those: 14 atoms, 196 k-points, light settings) on 16 vCPUs, summing to 2.4 min.", "r²SCAN relaxation, 5 runs (spin-polarised): from 7 s (7 atoms, 484 k-points, 6 steps) to 40 s (14 atoms, 315 k-points, 8 steps) on 16 vCPUs, summing to 1.7 min.", "r²SCAN single point with band energies (7 atoms, 1,152 k-points, bands at 245 k-points, spin-polarised): 24 s on 16 vCPUs (Intel Xeon).", "Together these used 1.9 vCPU-hours."]}}